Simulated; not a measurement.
{"formula": "Y3Pt12Sb", "space_group": "P4/mmm", "property": "electric field gradients and quadrupole couplings", "method": {"name": "r²SCAN", "program": "dft", "known_error": "These runs use's own PAW data, which differ from the ground state's."}, "notes": ["The gradients are for atoms at rest. Vzz is the tensor's principal value of largest size. A site's number counts its element's sites in the structure's order.", "Spin–orbit coupling is left out, which can move the gradients at and beside Pt and Sb. In our tests it moved some heavy elements' by next to nothing, and Bi's in Bi₂Se₃ by over half."], "caution": "Some of these results are doubtful; see the notes after them.", "structure": {"cell": {"a": 4.084, "c": 16.333}, "sites": [["Y", "1a", 0, 0, 0], ["Y", "2g", 0, 0, 0.2497], ["Pt", "1c", 0.5, 0.5, 0], ["Pt", "1d", 0.5, 0.5, 0.5], ["Pt", "2h", 0.5, 0.5, 0.254], ["Pt", "4i", 0, 0.5, 0.1259], ["Pt", "4i", 0, 0.5, 0.3789], ["Sb", "1b", 0, 0, 0.5]], "relaxed_in": "r²SCAN", "starting_structure": "a calculated one from the Alexandria database"}, "values": {"sites": {"Y1": {"Vzz_1e21_V_per_m2": 0.23, "asymmetry": 0.0}, "Y2": {"Vzz_1e21_V_per_m2": 0.46, "asymmetry": 0.0}, "Pt1": {"Vzz_1e21_V_per_m2": -9.32, "asymmetry": 0.0, "Vzz_axis": "along c"}, "Pt2": {"Vzz_1e21_V_per_m2": -20.1, "asymmetry": 0.0, "Vzz_axis": "along c"}, "Pt3": {"Vzz_1e21_V_per_m2": -10.9, "asymmetry": 0.0, "Vzz_axis": "along c"}, "Pt4": {"Vzz_1e21_V_per_m2": -9.36, "asymmetry": 0.02, "Vzz_axis": "at right angles to c"}, "Pt5": {"Vzz_1e21_V_per_m2": -13.3, "asymmetry": 0.1, "Vzz_axis": "at right angles to c"}, "Sb": {"Vzz_1e21_V_per_m2": null}}}, "ground_state": {"method": "r²SCAN", "program": "dft", "energy_above_hull_meV_per_atom": 35, "magnetic_order": "none"}, "notes_on_the_results": {"notes": ["In 10²¹ V/m², Vzz comes out as +0.01 (asymmetry 0.00) at Sb. That isn't given as a value, since it changes much with the k-points.", "By Löwdin's projections in the DFT code, Pt2's d orbitals hold 9.09 electrons, and dxy + dx²−y² − (dxz + dyz)/2 − dz² is −0.01, with z along the axis of Vzz; Pt3's d orbitals hold 9.02 electrons, and dxy + dx²−y² − (dxz + dyz)/2 − dz² is +0.05, with z along the axis of Vzz; Pt5's d orbitals hold 9.06 electrons, and dxy + dx²−y² − (dxz + dyz)/2 − dz² is +0.03, with z along the axis of Vzz. These counts move charge from anions to cations, so they compare only between sites with like neighbours, and to about 0.03 electron. A positive imbalance makes Vzz more positive, but uneven p orbitals, which aren't counted, often outweigh it.", "The gradient at Pt1, Pt2, Pt3, Pt4 and Pt5 is what is left of large parts that cancel.", "At Y1 and Y2, a coarser mesh of k-points may change the gradient by up to a quarter, or by 0.04 × 10²¹ V/m² where it is small.", "We haven't compared a gradient at Pt1, Pt2, Pt3, Pt4 and Pt5 with measurement, so the known error doesn't cover it."]}, "run_times": {"this_property": ["r²SCAN single point with electric field gradients (16 atoms, 676 k-points): 93 s on 4 vCPUs (Intel Xeon).", "r²SCAN single point with electric field gradients on a coarser k-mesh as a check (16 atoms, 324 k-points): 97 s on 4 vCPUs (Intel Xeon).", "r²SCAN single point (16 atoms, 768 k-points): 24 s on 16 vCPUs (AMD EPYC).", "Together these used 19 vCPU-minutes."]}}